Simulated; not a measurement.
{"formula": "YSc2Pt", "space_group": "Immm", "property": "relaxed structure and formation energy", "method": {"name": "r²SCAN", "program": "dft", "known_error": "On alloys and other crystals with few anions or none in our tests, it missed measured formation enthalpies by 0.05 eV per atom and volumes by 1.5% on average. Its competing phases and elements may have used any of our builds. Put on one zero, their energies agreed within 0.13 meV per atom in nine of ten, but about one magnetic run in fifty ended in another state."}, "notes": ["A learned potential took the relaxation's first steps, and DFT finished it. No distortion of lower symmetry was looked for, except any that an order of spins or orbitals brings, so the crystal may be unstable against one.", "The values with spin–orbit coupling rest on a further run, with no atom moved. All the others leave it out.", "The hull is built from a list of measured and predicted phases of these elements, in the same method. Most of those were relaxed by a learned potential and then loosely by DFT, which in a few left the potential's cell as it was.", "In our tests the cohesive energies of 22 transition metals missed by 0.4 eV per atom on average, and a compound carries its elements' errors in proportion.", "The states at the Fermi level are averaged over about 0.1 eV.", "The formation energy is relative to hcp Y (ferromagnetic in r²SCAN, unlike the real metal; the moments lower that metal by about 40 meV per Y atom), hcp Sc (ferromagnetic in r²SCAN, unlike the real metal; the moments lower that metal by about 40 meV per Sc atom) and fcc Pt.", "Our list of phases has no other structure of this formula, so none was compared."], "structure": {"cell": {"a": 3.469, "b": 5.04, "c": 10.574}, "sites": [["Y", "2a", 0, 0, 0], ["Sc", "4j", 0.5, 0, 0.2978], ["Pt", "2c", 0.5, 0.5, 0]], "relaxed_in": "r²SCAN", "before_relaxation": {"source": "a calculated one from the Alexandria database", "space_group": "Immm", "cell": {"a": 3.468, "b": 5.039, "c": 10.541}, "sites": [["Y", "2a", 0, 0, 0], ["Sc", "4j", 0.5, 0, 0.294], ["Pt", "2c", 0.5, 0.5, 0]]}}, "values": {"formation_energy_eV_per_atom": -0.69, "energy_above_hull_meV_per_atom": 102, "cohesive_energy_eV_per_atom": 5.15, "band_gap_eV": 0.0, "states_at_fermi_level_per_eV_per_atom": 1.07, "unenhanced_sommerfeld_coefficient_mJ_per_K2_per_mol_of_atoms": 2.51, "density_g_per_cm3": 6.72, "volume_Å3_per_atom": 23.11, "magnetic_order": "none", "formation_energy_with_spin_orbit_eV_per_atom": -0.682, "band_gap_with_spin_orbit_eV": 0.0, "states_at_fermi_level_with_spin_orbit_per_eV_per_atom": 1.07, "dimensions_of_bonding": 3, "is_polar": false, "nearest_neighbours_Å": {"Sc–Pt": 2.75, "Y–Pt": 3.06}, "neighbours": {"Y": "4 Pt at 3.06 Å, 8 Sc (4 at 3.30 and 4 at 3.60 Å) and 2 Y at 3.47 Å", "Sc": "2 Pt at 2.75 Å (78° apart), 6 Sc (4 at 3.22 and 2 at 3.47 Å) and 4 Y (2 at 3.30 and 2 at 3.60 Å)", "Pt": "4 Sc at 2.75 Å and 4 Y at 3.06 Å"}, "shortest_distances_of_other_pairs_Å": {"Pt–Pt": 3.47}, "lowest_mixture_of_other_formulas": [{"formula": "YScPt", "space_group": "Pnma", "share_of_atoms": 0.75, "formation_energy_eV_per_atom": -1.057, "structure_is_from": "our own calculations"}, {"formula": "Sc", "share_of_atoms": 0.25}], "energy_above_that_mixture_meV_per_atom": 102}, "notes_on_the_results": {"notes": ["No lower state came from starting with parallel or opposed spins."]}, "run_times": {"relaxation_and_ground_state": ["The learned potential PET-MAD, first guess at the structure, which DFT may not use (4 atoms): 10 s on 4 vCPUs (AMD EPYC).", "r²SCAN single point, 16 runs: from 6 s (4 atoms, 432 k-points, light settings) to 24 s (4 atoms, 360 k-points, spin-polarised, light settings) on 4 vCPUs (Intel Xeon), summing to 3.6 min.", "r²SCAN single point, 2 runs (8 atoms, spin-polarised, light settings): 11 s (240 k-points) and 15 s (216 k-points) on 16 vCPUs (Intel Xeon).", "r²SCAN relaxation (4 atoms, 432 k-points, 6 steps): 20 s on 4 vCPUs (Intel Xeon).", "r²SCAN relaxation (4 atoms, 2,560 k-points, 4 steps): 24 s on 16 vCPUs (Intel Xeon).", "r²SCAN single point with band energies (4 atoms, 480 k-points, bands at 408 k-points): 17 s on 4 vCPUs (Intel Xeon).", "r²SCAN single point with density of states (4 atoms, 2,000 k-points): 10 s on 16 vCPUs (Intel Xeon).", "r²SCAN+SOC single point with density of states (4 atoms, 2,000 k-points): 31 s on 16 vCPUs (Intel Xeon).", "Together these used 42 vCPU-minutes."]}}